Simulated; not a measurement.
{"formula": "LaNb2N3", "space_group": "Immm", "property": "surface energy and work function", "of": {"face": "(0 1 1)", "termination": "half a plane of La, with N at 0.73 Å beneath it as cut"}, "method": {"name": "r²SCAN on a slab", "program": "dft", "known_error": "In our r²SCAN tests, work functions were 0.2 eV too low on average and up to 0.7 (37 faces of 16 crystals), and five elements' mean surface energies within 21% of measurement; compounds' are untested."}, "notes": ["The surface stress is rough: in our test on one face of a metal, it went from 0.8 to 1.9 N/m with the mesh and the thickness.", "The cut leaves half of one plane on each side, and a face that ends in a whole plane can have very different values.", "The cut breaks 25.2 La–Nb (3.42 to 3.46 Å), 20.2 La–N (2.63 to 2.71 Å), 10.1 Nb–N (2.14 Å), 10.1 Nb–Nb (3.04 Å) and 5.0 La–La (3.34 Å) bonds per nm², for the two new faces together.", "The slab is bare and stoichiometric. A learned potential (PET-OMat) chose its cut and starting positions, from which r²SCAN relaxed it. A reconstruction may have been missed, and no other thickness was tried."], "caution": "Some of these results are doubtful; see the notes after them.", "structure": {"cell": {"a": 3.337, "b": 4.274, "c": 11.083}, "sites": [["La", "2a", 0, 0, 0], ["Nb", "4i", 0, 0, 0.312], ["N", "2c", 0.5, 0.5, 0], ["N", "4j", 0.5, 0, 0.1833]], "relaxed_in": "r²SCAN", "starting_structure": "a calculated one from the Alexandria database", "slab": {"atoms": 48, "thickness_A": 16.0, "surface_cell": {"a": 6.17, "b": 6.67, "gamma": 105.7}}}, "values": {"surface_energy_J_per_m2": 1.61, "work_function_eV": 1.83, "tensile_surface_stress_averaged_over_directions_N_per_m": 1.3, "outer_atoms_move_out_from_slab_middle_A": {"La": -0.27}}, "ground_state": {"method": "r²SCAN", "program": "dft", "energy_above_hull_meV_per_atom": 23, "magnetic_order": "none"}, "notes_on_the_results": {"notes": ["Those differ slightly, which adds to the error of any difference between the runs, and can by itself fail a check."]}, "run_times": {"this_property": ["The learned potential PET-OMat, first guess at the structure, which DFT may not use (6 atoms): 12 s on 4 vCPUs (Intel Xeon).", "The learned potential PET-OMat, screening and relaxations of candidate slabs, 3 runs (at most 112 atoms): from 20 s (1 face) to 3.3 min (13 faces) on 16 vCPUs (AMD EPYC), summing to 4.2 min.", "r²SCAN relaxation in a fixed cell, 2 runs (cell with vacuum): 20 s (30 atoms, 44 k-points, 6 steps) and 72 s (48 atoms, 36 k-points, 7 steps) on 16 vCPUs (AMD EPYC).", "r²SCAN single point, 5 runs: from 16 s (30 atoms, 85 k-points, cell with vacuum) to 85 s (48 atoms, 81 k-points, cell with vacuum) on 16 vCPUs, summing to 3.6 min.", "r²SCAN relaxation in a fixed cell (36 atoms, 54 k-points, cell with vacuum, 8 steps): 6.1 min on 16 vCPUs (AMD EPYC).", "r²SCAN single point (36 atoms, 117 k-points, cell with vacuum): 2.2 min on 16 vCPUs (Intel Xeon).", "Together these used 4.7 vCPU-hours.", "These runs were for 3 cuts of its faces together."]}}